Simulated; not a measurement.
{"material": "amorphous B₀.₇Dy₀.₃O₁.₅ on 4H-SiC", "family": "amorphous insulators on GaN and silicon carbide", "design": {"channel": "4H-SiC", "host": "B", "guest": "Dy", "share": 0.3, "nitrogen": 0}, "what": "one periodic stack of amorphous B₀.₇Dy₀.₃O₁.₅ and 4H-SiC(0001), with two interfaces", "formula": "Dy13B31C120H24O78Si120", "method": "Quenched from the melt with the learned potential PET-MAD, and partly relaxed in r²SCAN (our DFT code) with the channel's inner planes held. The barriers use this stack's line-up, HSE06 edges for the channel, and dielectric-dependent PBE0 edges for the vibrating glass. The channel is two mirrored halves, whose backs are capped with hydrogen and face each other across a gap.", "check_against_measurements": {"summary": "Barriers for holes were compared with 18 photoemission values from three groups, mostly of simple oxides on GaN. A change of insulator within one group's values was 0.63 eV off, against 1.03 eV for predicting no change, but among the metal oxides alone it was hardly better than predicting no change. Barriers for electrons failed the same check (1.6 eV off, no better than no change), and oxynitrides, the interface's own dipole and the other properties are unchecked.", "properties": {"barrier for holes": {"bar": "missed, with an error in a change of 0.63 eV, where 0.5 was allowed and predicting no change gives 1.03", "least_change_taken_as_resolved": "0.65 eV"}}, "failed": {"barrier for electrons": "an error in a change of 1.63 eV, against a bar of 0.50 and 1.60 for predicting no change"}}, "known_limit": "Against 12 measured cases on GaN and SiC, ten of this method's conduction edges were within about 0.8 eV, as often high as low. MgO's was about 3 eV too low, and that of an oxide of Al and Ti 1.5 eV too high. So a change in the barrier for electrons between insulators was no better than predicting none. Where our DFT code holds a lanthanide's 4f shell in the core, it uses pslibrary's PAW files with an added f projector. That projector was set by agreement with VASP, so a repeat in VASP isn't wholly independent.", "caveats": ["The learned potential treated Dy as Y. DFT has Dy with its 4f shell in the core, so the edges leave out any 4f levels.", "By our own rule, a cell is partly crystallised if its cations' strongest Bragg peak is over half a perfect crystal's. Glassy ones have 0.15 to 0.4 of it, and some lie between.", "The hybrid's gaps of these glasses can miss those of real films by about 2 eV either way. Silica's is 9.9 eV against a measured 8.9 (Afanas'ev and Stesmans, 2000), and MgO's barriers on GaN are 2.3 eV for holes and 0.1 for electrons, against a measured 1.2 and 2.8 (Supardan and colleagues, 2019)."], "quench_ps": 13.8, "partly_crystallised": false, "strongest_bragg_peak_of_the_cations": 0.218, "barriers_ev": {"electrons": 2.088, "holes": 2.856}, "r2scan_gap_at_one_k_point_ev": 3.08, "largest_force_left_ev_angstrom": 0.078, "structure_from_learned_potential": {"lattice_angstrom": [[9.228, 5.328, 0.0], [-9.228, 5.328, 0.0], [0.0, 0.0, 46.305]], "sites_fractional": [["Si", 0.9977, 0.5023, 0.5926], ["Si", 0.1678, 0.8314, 0.591], ["Si", 0.0069, 0.005, 0.591], ["Si", 0.1663, 0.3386, 0.593], ["Si", 0.3323, 0.6737, 0.5918], ["Si", 0.3274, 0.1673, 0.5913], ["Si", 0.5007, 0.5063, 0.5939], ["Si", 0.6715, 0.8415, 0.5919], ["Si", 0.5007, 0.0113, 0.5919], ["Si", 0.6689, 0.3404, 0.5911], ["Si", 0.8337, 0.6713, 0.5931], ["Si", 0.833, 0.1661, 0.591], ["C", 0.1655, 0.6664, 0.5772], ["C", 0.3323, 0.0023, 0.5782], ["C", 0.1671, 0.1733, 0.5773], ["C", 0.3336, 0.5056, 0.5795], ["C", 0.5031, 0.8418, 0.5796], ["C", 0.4978, 0.3357, 0.5794], ["C", 0.6674, 0.6726, 0.579], ["C", 0.8375, 0.0023, 0.5779], ["C", 0.6685, 0.1717, 0.5781], ["C", 0.8336, 0.5055, 0.5779], ["C", 0.0026, 0.8357, 0.5787], ["C", 0.9984, 0.3348, 0.5791], ["Si", 0.166, 0.6661, 0.5372], ["Si", 0.3331, 0.0002, 0.5374], ["Si", 0.1668, 0.1682, 0.5371], ["Si", 0.3332, 0.5008, 0.5382], ["Si", 0.5005, 0.8348, 0.5379], ["Si", 0.4994, 0.334, 0.538], ["Si", 0.6667, 0.6677, 0.538], ["Si", 0.8342, 0.0, 0.5372], ["Si", 0.6669, 0.1676, 0.5373], ["Si", 0.8335, 0.5013, 0.5376], ["Si", 0.0002, 0.8332, 0.5377], ["Si", 0.9999, 0.3336, 0.5379], ["C", 0.1667, 0.5, 0.524], ["C", 0.3333, 0.8333, 0.524], ["C", 0.1667, 1.0, 0.524], ["C", 0.3333, 0.3333, 0.524], ["C", 0.5, 0.6667, 0.524], ["C", 0.5, 0.1667, 0.524], ["C", 0.6667, 0.5, 0.524], ["C", 0.8333, 0.8333, 0.524], ["C", 0.6667, 1.0, 0.524], ["C", 0.8333, 0.3333, 0.524], ["C", 0.0, 0.6667, 0.524], ["C", 0.0, 0.1667, 0.524], ["Si", 0.1667, 0.5, 0.4831], ["Si", 0.3333, 0.8333, 0.4831], ["Si", 0.1667, 1.0, 0.4831], ["Si", 0.3333, 0.3333, 0.4831], ["Si", 0.5, 0.6667, 0.4831], ["Si", 0.5, 0.1667, 0.4831], ["Si", 0.6667, 0.5, 0.4831], ["Si", 0.8333, 0.8333, 0.4831], ["Si", 0.6667, 1.0, 0.4831], ["Si", 0.8333, 0.3333, 0.4831], ["Si", 0.0, 0.6667, 0.4831], ["Si", 0.0, 0.1667, 0.4831], ["C", 0.1667, 0.6667, 0.4695], ["C", 0.3333, 0.0, 0.4695], ["C", 0.1667, 0.1667, 0.4695], ["C", 0.3333, 0.5, 0.4695], ["C", 0.5, 0.8333, 0.4695], ["C", 0.5, 0.3333, 0.4695], ["C", 0.6667, 0.6667, 0.4695], ["C", 0.8333, 0.0, 0.4695], ["C", 0.6667, 0.1667, 0.4695], ["C", 0.8333, 0.5, 0.4695], ["C", 0.0, 0.8333, 0.4695], ["C", 0.0, 0.3333, 0.4695], ["Si", 0.1667, 0.6667, 0.4287], ["Si", 0.3333, 0.0, 0.4287], ["Si", 0.1667, 0.1667, 0.4287], ["Si", 0.3333, 0.5, 0.4287], ["Si", 0.5, 0.8333, 0.4287], ["Si", 0.5, 0.3333, 0.4287], ["Si", 0.6667, 0.6667, 0.4287], ["Si", 0.8333, 0.0, 0.4287], ["Si", 0.6667, 0.1667, 0.4287], ["Si", 0.8333, 0.5, 0.4287], ["Si", 0.0, 0.8333, 0.4287], ["Si", 0.0, 0.3333, 0.4287], ["C", 1.0, 0.5, 0.4152], ["C", 0.1667, 0.8333, 0.4152], ["C", 0.0, 0.0, 0.4152], ["C", 0.1667, 0.3333, 0.4152], ["C", 0.3333, 0.6667, 0.4152], ["C", 0.3333, 0.1667, 0.4152], ["C", 0.5, 0.5, 0.4152], ["C", 0.6667, 0.8333, 0.4152], ["C", 0.5, 1.0, 0.4152], ["C", 0.6667, 0.3333, 0.4152], ["C", 0.8333, 0.6667, 0.4152], ["C", 0.8333, 0.1667, 0.4152], ["Si", 1.0, 0.5, 0.3743], ["Si", 0.1667, 0.8333, 0.3743], ["Si", 0.0, 0.0, 0.3743], ["Si", 0.1667, 0.3333, 0.3743], ["Si", 0.3333, 0.6667, 0.3743], ["Si", 0.3333, 0.1667, 0.3743], ["Si", 0.5, 0.5, 0.3743], ["Si", 0.6667, 0.8333, 0.3743], ["Si", 0.5, 1.0, 0.3743], ["Si", 0.6667, 0.3333, 0.3743], ["Si", 0.8333, 0.6667, 0.3743], ["Si", 0.8333, 0.1667, 0.3743], ["C", 0.1667, 0.6667, 0.3607], ["C", 0.3333, 0.0, 0.3607], ["C", 0.1667, 0.1667, 0.3607], ["C", 0.3333, 0.5, 0.3607], ["C", 0.5, 0.8333, 0.3607], ["C", 0.5, 0.3333, 0.3607], ["C", 0.6667, 0.6667, 0.3607], ["C", 0.8333, 0.0, 0.3607], ["C", 0.6667, 0.1667, 0.3607], ["C", 0.8333, 0.5, 0.3607], ["C", 0.0, 0.8333, 0.3607], ["C", 0.0, 0.3333, 0.3607], ["H", 0.1667, 0.6667, 0.3376], ["H", 0.3333, 0.0, 0.3376], ["H", 0.1667, 0.1667, 0.3376], ["H", 0.3333, 0.5, 0.3376], ["H", 0.5, 0.8333, 0.3376], ["H", 0.5, 0.3333, 0.3376], ["H", 0.6667, 0.6667, 0.3376], ["H", 0.8333, 0.0, 0.3376], ["H", 0.6667, 0.1667, 0.3376], ["H", 0.8333, 0.5, 0.3376], ["H", 0.0, 0.8333, 0.3376], ["H", 0.0, 0.3333, 0.3376], ["Si", 0.9997, 0.4998, 0.9997], ["Si", 0.1665, 0.8384, 0.999], ["Si", 0.0029, 0.9996, 0.0003], ["Si", 0.1637, 0.3306, 0.9996], ["Si", 0.3357, 0.6683, 0.0014], ["Si", 0.3277, 0.1635, 0.0009], ["Si", 0.4927, 0.5049, 0.9999], ["Si", 0.6676, 0.8386, 0.0001], ["Si", 0.5028, 0.9996, 1.0], ["Si", 0.666, 0.3371, 0.0004], ["Si", 0.8289, 0.6609, 0.0], ["Si", 0.8278, 0.1627, 0.9995], ["C", 0.1672, 0.67, 0.0121], ["C", 0.3345, 0.9998, 0.0133], ["C", 0.1652, 0.1662, 0.0148], ["C", 0.3286, 0.4998, 0.0146], ["C", 0.5002, 0.8338, 0.0148], ["C", 0.4961, 0.3358, 0.0119], ["C", 0.6645, 0.6677, 0.0124], ["C", 0.8361, 0.0008, 0.0137], ["C", 0.6646, 0.1691, 0.0136], ["C", 0.8336, 0.4994, 0.0144], ["C", 0.997, 0.8293, 0.0132], ["C", 0.9963, 0.3315, 0.0125], ["Si", 0.1667, 0.6677, 0.054], ["Si", 0.3336, 0.9997, 0.0543], ["Si", 0.1661, 0.1667, 0.0547], ["Si", 0.3326, 0.4998, 0.0548], ["Si", 0.5001, 0.8335, 0.0548], ["Si", 0.499, 0.3338, 0.0539], ["Si", 0.6663, 0.6672, 0.054], ["Si", 0.8343, 0.0004, 0.0543], ["Si", 0.6664, 0.1673, 0.0543], ["Si", 0.8338, 0.4997, 0.0547], ["Si", 0.9994, 0.8324, 0.0541], ["Si", 0.9989, 0.3326, 0.0538], ["C", 0.1667, 0.5, 0.0679], ["C", 0.3333, 0.8333, 0.0679], ["C", 0.1667, 1.0, 0.0679], ["C", 0.3333, 0.3333, 0.0679], ["C", 0.5, 0.6667, 0.0679], ["C", 0.5, 0.1667, 0.0679], ["C", 0.6667, 0.5, 0.0679], ["C", 0.8333, 0.8333, 0.0679], ["C", 0.6667, 1.0, 0.0679], ["C", 0.8333, 0.3333, 0.0679], ["C", 0.0, 0.6667, 0.0679], ["C", 0.0, 0.1667, 0.0679], ["Si", 0.1667, 0.5, 0.1088], ["Si", 0.3333, 0.8333, 0.1088], ["Si", 0.1667, 1.0, 0.1088], ["Si", 0.3333, 0.3333, 0.1088], ["Si", 0.5, 0.6667, 0.1088], ["Si", 0.5, 0.1667, 0.1088], ["Si", 0.6667, 0.5, 0.1088], ["Si", 0.8333, 0.8333, 0.1088], ["Si", 0.6667, 1.0, 0.1088], ["Si", 0.8333, 0.3333, 0.1088], ["Si", 0.0, 0.6667, 0.1088], ["Si", 0.0, 0.1667, 0.1088], ["C", 0.1667, 0.6667, 0.1224], ["C", 0.3333, 0.0, 0.1224], ["C", 0.1667, 0.1667, 0.1224], ["C", 0.3333, 0.5, 0.1224], ["C", 0.5, 0.8333, 0.1224], ["C", 0.5, 0.3333, 0.1224], ["C", 0.6667, 0.6667, 0.1224], ["C", 0.8333, 0.0, 0.1224], ["C", 0.6667, 0.1667, 0.1224], ["C", 0.8333, 0.5, 0.1224], ["C", 0.0, 0.8333, 0.1224], ["C", 0.0, 0.3333, 0.1224], ["Si", 0.1667, 0.6667, 0.1631], ["Si", 0.3333, 0.0, 0.1631], ["Si", 0.1667, 0.1667, 0.1631], ["Si", 0.3333, 0.5, 0.1631], ["Si", 0.5, 0.8333, 0.1631], ["Si", 0.5, 0.3333, 0.1631], ["Si", 0.6667, 0.6667, 0.1631], ["Si", 0.8333, 0.0, 0.1631], ["Si", 0.6667, 0.1667, 0.1631], ["Si", 0.8333, 0.5, 0.1631], ["Si", 0.0, 0.8333, 0.1631], ["Si", 0.0, 0.3333, 0.1631], ["C", 1.0, 0.5, 0.1766], ["C", 0.1667, 0.8333, 0.1766], ["C", 0.0, 0.0, 0.1766], ["C", 0.1667, 0.3333, 0.1766], ["C", 0.3333, 0.6667, 0.1766], ["C", 0.3333, 0.1667, 0.1766], ["C", 0.5, 0.5, 0.1766], ["C", 0.6667, 0.8333, 0.1766], ["C", 0.5, 1.0, 0.1766], ["C", 0.6667, 0.3333, 0.1766], ["C", 0.8333, 0.6667, 0.1766], ["C", 0.8333, 0.1667, 0.1766], ["Si", 1.0, 0.5, 0.2175], ["Si", 0.1667, 0.8333, 0.2175], ["Si", 0.0, 0.0, 0.2175], ["Si", 0.1667, 0.3333, 0.2175], ["Si", 0.3333, 0.6667, 0.2175], ["Si", 0.3333, 0.1667, 0.2175], ["Si", 0.5, 0.5, 0.2175], ["Si", 0.6667, 0.8333, 0.2175], ["Si", 0.5, 1.0, 0.2175], ["Si", 0.6667, 0.3333, 0.2175], ["Si", 0.8333, 0.6667, 0.2175], ["Si", 0.8333, 0.1667, 0.2175], ["C", 0.1667, 0.6667, 0.2311], ["C", 0.3333, 0.0, 0.2311], ["C", 0.1667, 0.1667, 0.2311], ["C", 0.3333, 0.5, 0.2311], ["C", 0.5, 0.8333, 0.2311], ["C", 0.5, 0.3333, 0.2311], ["C", 0.6667, 0.6667, 0.2311], ["C", 0.8333, 0.0, 0.2311], ["C", 0.6667, 0.1667, 0.2311], ["C", 0.8333, 0.5, 0.2311], ["C", 0.0, 0.8333, 0.2311], ["C", 0.0, 0.3333, 0.2311], ["H", 0.1667, 0.6667, 0.2542], ["H", 0.3333, 0.0, 0.2542], ["H", 0.1667, 0.1667, 0.2542], ["H", 0.3333, 0.5, 0.2542], ["H", 0.5, 0.8333, 0.2542], ["H", 0.5, 0.3333, 0.2542], ["H", 0.6667, 0.6667, 0.2542], ["H", 0.8333, 0.0, 0.2542], ["H", 0.6667, 0.1667, 0.2542], ["H", 0.8333, 0.5, 0.2542], ["H", 0.0, 0.8333, 0.2542], ["H", 0.0, 0.3333, 0.2542], ["O", 0.8131, 0.1355, 0.6262], ["Dy", 0.7652, 0.9635, 0.7393], ["O", 0.3019, 0.9793, 0.7258], ["B", 0.637, 0.3554, 0.6533], ["O", 0.6653, 0.9948, 0.924], ["O", 0.1712, 0.3298, 0.9652], ["Dy", 0.2373, 0.587, 0.7014], ["B", 0.8406, 0.2803, 0.7816], ["O", 0.5171, 0.139, 0.7671], ["B", 0.1606, 0.3113, 0.6577], ["Dy", 0.501, 0.1916, 0.719], ["O", 0.8133, 0.6271, 0.9649], ["B", 0.6642, 0.9965, 0.956], ["B", 0.5084, 0.0844, 0.6547], ["O", 0.3471, 0.6659, 0.9652], ["O", 0.6801, 0.4022, 0.7322], ["O", 0.4562, 0.6222, 0.6865], ["B", 0.3962, 0.584, 0.9499], ["Dy", 0.9938, 0.7727, 0.8557], ["B", 0.4327, 0.8873, 0.8298], ["O", 0.4665, 0.7617, 0.7276], ["O", 0.1576, 0.7226, 0.7388], ["O", 0.3207, 0.7245, 0.8805], ["B", 0.9798, 0.5075, 0.9352], ["O", 0.1247, 0.2975, 0.7914], ["B", 0.5354, 0.7254, 0.7067], ["O", 0.4535, 0.2507, 0.9033], ["O", 0.7334, 0.0201, 0.6705], ["O", 0.6894, 0.8709, 0.6288], ["Dy", 0.2664, 0.7746, 0.9248], ["O", 0.6767, 0.7576, 0.7644], ["Dy", 0.9566, 0.6166, 0.6614], ["O", 0.2084, 0.2996, 0.8924], ["B", 0.6361, 0.0311, 0.6885], ["O", 0.1746, 0.0399, 0.924], ["O", 0.8346, 0.6804, 0.628], ["O", 0.0002, 0.5508, 0.7056], ["O", 0.2064, 0.717, 0.6686], ["O", 0.1519, 0.0142, 0.8719], ["O", 0.7377, 0.9688, 0.8197], ["O", 0.9462, 0.0428, 0.7888], ["O", 0.697, 0.5415, 0.7731], ["O", 0.316, 0.262, 0.8111], ["O", 0.6826, 0.7942, 0.7046], ["O", 0.3093, 0.872, 0.8428], ["Dy", 0.3339, 0.264, 0.8588], ["B", 0.949, 0.8943, 0.701], ["B", 0.7641, 0.521, 0.747], ["O", 0.0319, 0.0211, 0.6263], ["Dy", 0.6221, 0.324, 0.7985], ["O", 0.0336, 0.9958, 0.9658], ["Dy", 0.6572, 0.6613, 0.6606], ["O", 0.0088, 0.5088, 0.9646], ["B", 0.1637, 0.1159, 0.639], ["O", 0.4173, 0.0, 0.9091], ["O", 0.7925, 0.1294, 0.9653], ["O", 0.1541, 0.3934, 0.6783], ["O", 0.3639, 0.5542, 0.9223], ["O", 0.8774, 0.8616, 0.8264], ["O", 0.3265, 0.6994, 0.6268], ["O", 0.5126, 0.5093, 0.8644], ["B", 0.7756, 0.495, 0.9524], ["B", 0.4392, 0.1261, 0.9069], ["O", 0.6032, 0.9727, 0.7778], ["O", 0.1634, 0.3409, 0.6279], ["B", 0.2416, 0.7441, 0.6407], ["O", 0.164, 0.1843, 0.6639], ["O", 0.4435, 0.7682, 0.8225], ["O", 0.5099, 0.5209, 0.6283], ["O", 0.6642, 0.864, 0.9655], ["B", 0.142, 0.9581, 0.8989], ["O", 0.5263, 0.991, 0.9652], ["Dy", 0.4424, 0.7056, 0.7747], ["O", 0.9953, 0.5078, 0.627], ["Dy", 0.194, 0.4814, 0.8799], ["O", 0.0979, 0.8125, 0.9009], ["O", 0.7614, 0.6106, 0.8549], ["O", 0.4706, 0.5205, 0.9642], ["Dy", 0.2999, 0.3068, 0.9323], ["O", 0.0861, 0.5392, 0.916], ["O", 0.5004, 0.9965, 0.6773], ["B", 0.6509, 0.6382, 0.7796], ["O", 0.5538, 0.6021, 0.8019], ["O", 0.537, 0.2194, 0.6657], ["O", 0.4999, 0.0384, 0.6273], ["O", 0.9015, 0.6375, 0.7422], ["O", 0.3013, 0.1384, 0.9658], ["B", 0.6254, 0.4885, 0.8556], ["O", 0.2944, 0.1482, 0.6265], ["B", 0.4928, 0.0041, 0.7699], ["B", 0.2672, 0.8669, 0.7421], ["O", 0.7558, 0.1973, 0.8051], ["O", 0.676, 0.3463, 0.626], ["O", 0.3108, 0.4894, 0.7466], ["O", 0.3688, 0.2972, 0.7312], ["O", 0.9656, 0.986, 0.7201], ["O", 0.6665, 0.078, 0.7158], ["O", 0.5902, 0.3562, 0.844], ["B", 0.3376, 0.3906, 0.7385], ["O", 0.8409, 0.4024, 0.7784], ["O", 0.5428, 0.0243, 0.8244], ["O", 0.3597, 0.8777, 0.7663], ["O", 0.6986, 0.4753, 0.6697], ["O", 0.6772, 0.3657, 0.9651], ["B", 0.8598, 0.9603, 0.8117], ["O", 0.1754, 0.8699, 0.9629], ["O", 0.1777, 0.8161, 0.6266], ["O", 0.7073, 0.8628, 0.8838], ["O", 0.9298, 0.7999, 0.6823], ["O", 0.104, 0.6414, 0.8532], ["O", 0.9084, 0.2178, 0.7652], ["B", 0.7454, 0.0093, 0.6413], ["B", 0.0135, 0.6345, 0.7283], ["B", 0.999, 0.1882, 0.7822], ["O", 0.8473, 0.4916, 0.928], ["B", 0.2255, 0.3163, 0.8131], ["O", 0.2221, 0.3853, 0.8379], ["B", 0.1628, 0.0043, 0.9543], ["B", 0.6886, 0.9266, 0.9045], ["Dy", 0.6279, 0.7319, 0.8431], ["B", 0.2429, 0.7435, 0.8588], ["B", 0.666, 0.043, 0.8077]]}, "structure_after_r2scan": {"lattice_angstrom": [[9.228, 5.328, 0.0], [-9.228, 5.328, 0.0], [0.0, 0.0, 46.305]], "sites_fractional": [["Si", 0.998, 0.5, 0.5922], ["Si", 0.1678, 0.8293, 0.591], ["Si", 0.0064, 0.0025, 0.5906], ["Si", 0.1662, 0.3361, 0.5927], ["Si", 0.3323, 0.6714, 0.5915], ["Si", 0.3276, 0.1649, 0.5912], ["Si", 0.5001, 0.5035, 0.5935], ["Si", 0.6711, 0.839, 0.5913], ["Si", 0.5008, 0.009, 0.5919], ["Si", 0.6685, 0.3384, 0.5912], ["Si", 0.8344, 0.6695, 0.5928], ["Si", 0.8326, 0.164, 0.591], ["C", 0.1655, 0.6648, 0.5771], ["C", 0.3325, 0.0002, 0.5783], ["C", 0.1673, 0.1713, 0.5772], ["C", 0.3334, 0.5035, 0.5794], ["C", 0.5031, 0.8399, 0.5795], ["C", 0.4978, 0.3336, 0.5794], ["C", 0.6674, 0.6703, 0.579], ["C", 0.8375, 0.0008, 0.5777], ["C", 0.6684, 0.1702, 0.5783], ["C", 0.8333, 0.5032, 0.578], ["C", 0.0027, 0.8338, 0.5786], ["C", 0.9983, 0.3325, 0.5791], ["Si", 0.1659, 0.6658, 0.5371], ["Si", 0.3331, 0.9998, 0.5374], ["Si", 0.1668, 0.1679, 0.5371], ["Si", 0.3331, 0.5004, 0.5381], ["Si", 0.5006, 0.8346, 0.5378], ["Si", 0.4993, 0.3334, 0.538], ["Si", 0.6668, 0.6673, 0.5379], ["Si", 0.8344, 0.9999, 0.5371], ["Si", 0.667, 0.1673, 0.5374], ["Si", 0.8335, 0.5009, 0.5376], ["Si", 0.0004, 0.8329, 0.5376], ["Si", 0.9997, 0.3331, 0.5379], ["C", 0.1667, 0.5, 0.524], ["C", 0.3333, 0.8333, 0.524], ["C", 0.1667, 1.0, 0.524], ["C", 0.3333, 0.3333, 0.524], ["C", 0.5, 0.6667, 0.524], ["C", 0.5, 0.1667, 0.524], ["C", 0.6667, 0.5, 0.524], ["C", 0.8333, 0.8333, 0.524], ["C", 0.6667, 1.0, 0.524], ["C", 0.8333, 0.3333, 0.524], ["C", 0.0, 0.6667, 0.524], ["C", 0.0, 0.1667, 0.524], ["Si", 0.1667, 0.5, 0.4831], ["Si", 0.3333, 0.8333, 0.4831], ["Si", 0.1667, 1.0, 0.4831], ["Si", 0.3333, 0.3333, 0.4831], ["Si", 0.5, 0.6667, 0.4831], ["Si", 0.5, 0.1667, 0.4831], ["Si", 0.6667, 0.5, 0.4831], ["Si", 0.8333, 0.8333, 0.4831], ["Si", 0.6667, 1.0, 0.4831], ["Si", 0.8333, 0.3333, 0.4831], ["Si", 0.0, 0.6667, 0.4831], ["Si", 0.0, 0.1667, 0.4831], ["C", 0.1667, 0.6667, 0.4695], ["C", 0.3333, 0.0, 0.4695], ["C", 0.1667, 0.1667, 0.4695], ["C", 0.3333, 0.5, 0.4695], ["C", 0.5, 0.8333, 0.4695], ["C", 0.5, 0.3333, 0.4695], ["C", 0.6667, 0.6667, 0.4695], ["C", 0.8333, 0.0, 0.4695], ["C", 0.6667, 0.1667, 0.4695], ["C", 0.8333, 0.5, 0.4695], ["C", 0.0, 0.8333, 0.4695], ["C", 0.0, 0.3333, 0.4695], ["Si", 0.1667, 0.6667, 0.4287], ["Si", 0.3333, 0.0, 0.4287], ["Si", 0.1667, 0.1667, 0.4287], ["Si", 0.3333, 0.5, 0.4287], ["Si", 0.5, 0.8333, 0.4287], ["Si", 0.5, 0.3333, 0.4287], ["Si", 0.6667, 0.6667, 0.4287], ["Si", 0.8333, 0.0, 0.4287], ["Si", 0.6667, 0.1667, 0.4287], ["Si", 0.8333, 0.5, 0.4287], ["Si", 0.0, 0.8333, 0.4287], ["Si", 0.0, 0.3333, 0.4287], ["C", 1.0, 0.5, 0.4152], ["C", 0.1667, 0.8333, 0.4152], ["C", 0.0, 0.0, 0.4152], ["C", 0.1667, 0.3333, 0.4152], ["C", 0.3333, 0.6667, 0.4152], ["C", 0.3333, 0.1667, 0.4152], ["C", 0.5, 0.5, 0.4152], ["C", 0.6667, 0.8333, 0.4152], ["C", 0.5, 1.0, 0.4152], ["C", 0.6667, 0.3333, 0.4152], ["C", 0.8333, 0.6667, 0.4152], ["C", 0.8333, 0.1667, 0.4152], ["Si", 1.0, 0.5, 0.3743], ["Si", 0.1667, 0.8333, 0.3743], ["Si", 0.0, 0.0, 0.3743], ["Si", 0.1667, 0.3333, 0.3743], ["Si", 0.3333, 0.6667, 0.3743], ["Si", 0.3333, 0.1667, 0.3743], ["Si", 0.5, 0.5, 0.3743], ["Si", 0.6667, 0.8333, 0.3743], ["Si", 0.5, 1.0, 0.3743], ["Si", 0.6667, 0.3333, 0.3743], ["Si", 0.8333, 0.6667, 0.3743], ["Si", 0.8333, 0.1667, 0.3743], ["C", 0.1667, 0.6667, 0.3607], ["C", 0.3333, 0.0, 0.3607], ["C", 0.1667, 0.1667, 0.3607], ["C", 0.3333, 0.5, 0.3607], ["C", 0.5, 0.8333, 0.3607], ["C", 0.5, 0.3333, 0.3607], ["C", 0.6667, 0.6667, 0.3607], ["C", 0.8333, 0.0, 0.3607], ["C", 0.6667, 0.1667, 0.3607], ["C", 0.8333, 0.5, 0.3607], ["C", 0.0, 0.8333, 0.3607], ["C", 0.0, 0.3333, 0.3607], ["H", 0.1667, 0.6667, 0.3376], ["H", 0.3333, 0.0, 0.3376], ["H", 0.1667, 0.1667, 0.3376], ["H", 0.3333, 0.5, 0.3376], ["H", 0.5, 0.8333, 0.3376], ["H", 0.5, 0.3333, 0.3376], ["H", 0.6667, 0.6667, 0.3376], ["H", 0.8333, 0.0, 0.3376], ["H", 0.6667, 0.1667, 0.3376], ["H", 0.8333, 0.5, 0.3376], ["H", 0.0, 0.8333, 0.3376], ["H", 0.0, 0.3333, 0.3376], ["Si", 0.0002, 0.4975, 0.9995], ["Si", 0.1666, 0.8334, 0.9996], ["Si", 0.003, 0.996, 0.0001], ["Si", 0.1648, 0.3271, 0.9993], ["Si", 0.336, 0.665, 0.0015], ["Si", 0.3271, 0.1585, 0.001], ["Si", 0.4934, 0.5011, 1.0], ["Si", 0.668, 0.8368, 0.9997], ["Si", 0.5037, 0.9981, 0.9998], ["Si", 0.6649, 0.3338, 0.0008], ["Si", 0.8293, 0.6589, 0.9998], ["Si", 0.8292, 0.1614, 0.9995], ["C", 0.1674, 0.6662, 0.0121], ["C", 0.335, 0.9965, 0.0135], ["C", 0.1651, 0.1632, 0.0147], ["C", 0.3294, 0.497, 0.0145], ["C", 0.5001, 0.8315, 0.0144], ["C", 0.4952, 0.3321, 0.0121], ["C", 0.6649, 0.6658, 0.0121], ["C", 0.8366, 0.9989, 0.0135], ["C", 0.6655, 0.1675, 0.0137], ["C", 0.834, 0.4972, 0.0141], ["C", 0.9969, 0.8262, 0.0133], ["C", 0.9978, 0.33, 0.0121], ["Si", 0.1668, 0.667, 0.054], ["Si", 0.3339, 0.9991, 0.0543], ["Si", 0.166, 0.1662, 0.0546], ["Si", 0.3326, 0.4992, 0.0547], ["Si", 0.5001, 0.8331, 0.0546], ["Si", 0.4985, 0.333, 0.054], ["Si", 0.6663, 0.667, 0.0539], ["Si", 0.8345, 0.9999, 0.0541], ["Si", 0.6665, 0.167, 0.0543], ["Si", 0.834, 0.4994, 0.0545], ["Si", 0.9991, 0.8317, 0.0542], ["Si", 0.9991, 0.3322, 0.0537], ["C", 0.1667, 0.5, 0.0679], ["C", 0.3333, 0.8333, 0.0679], ["C", 0.1667, 1.0, 0.0679], ["C", 0.3333, 0.3333, 0.0679], ["C", 0.5, 0.6667, 0.0679], ["C", 0.5, 0.1667, 0.0679], ["C", 0.6667, 0.5, 0.0679], ["C", 0.8333, 0.8333, 0.0679], ["C", 0.6667, 1.0, 0.0679], ["C", 0.8333, 0.3333, 0.0679], ["C", 0.0, 0.6667, 0.0679], ["C", 0.0, 0.1667, 0.0679], ["Si", 0.1667, 0.5, 0.1088], ["Si", 0.3333, 0.8333, 0.1088], ["Si", 0.1667, 1.0, 0.1088], ["Si", 0.3333, 0.3333, 0.1088], ["Si", 0.5, 0.6667, 0.1088], ["Si", 0.5, 0.1667, 0.1088], ["Si", 0.6667, 0.5, 0.1088], ["Si", 0.8333, 0.8333, 0.1088], ["Si", 0.6667, 1.0, 0.1088], ["Si", 0.8333, 0.3333, 0.1088], ["Si", 0.0, 0.6667, 0.1088], ["Si", 0.0, 0.1667, 0.1088], ["C", 0.1667, 0.6667, 0.1224], ["C", 0.3333, 0.0, 0.1224], ["C", 0.1667, 0.1667, 0.1224], ["C", 0.3333, 0.5, 0.1224], ["C", 0.5, 0.8333, 0.1224], ["C", 0.5, 0.3333, 0.1224], ["C", 0.6667, 0.6667, 0.1224], ["C", 0.8333, 0.0, 0.1224], ["C", 0.6667, 0.1667, 0.1224], ["C", 0.8333, 0.5, 0.1224], ["C", 0.0, 0.8333, 0.1224], ["C", 0.0, 0.3333, 0.1224], ["Si", 0.1667, 0.6667, 0.1631], ["Si", 0.3333, 0.0, 0.1631], ["Si", 0.1667, 0.1667, 0.1631], ["Si", 0.3333, 0.5, 0.1631], ["Si", 0.5, 0.8333, 0.1631], ["Si", 0.5, 0.3333, 0.1631], ["Si", 0.6667, 0.6667, 0.1631], ["Si", 0.8333, 0.0, 0.1631], ["Si", 0.6667, 0.1667, 0.1631], ["Si", 0.8333, 0.5, 0.1631], ["Si", 0.0, 0.8333, 0.1631], ["Si", 0.0, 0.3333, 0.1631], ["C", 1.0, 0.5, 0.1766], ["C", 0.1667, 0.8333, 0.1766], ["C", 0.0, 0.0, 0.1766], ["C", 0.1667, 0.3333, 0.1766], ["C", 0.3333, 0.6667, 0.1766], ["C", 0.3333, 0.1667, 0.1766], ["C", 0.5, 0.5, 0.1766], ["C", 0.6667, 0.8333, 0.1766], ["C", 0.5, 1.0, 0.1766], ["C", 0.6667, 0.3333, 0.1766], ["C", 0.8333, 0.6667, 0.1766], ["C", 0.8333, 0.1667, 0.1766], ["Si", 1.0, 0.5, 0.2175], ["Si", 0.1667, 0.8333, 0.2175], ["Si", 0.0, 0.0, 0.2175], ["Si", 0.1667, 0.3333, 0.2175], ["Si", 0.3333, 0.6667, 0.2175], ["Si", 0.3333, 0.1667, 0.2175], ["Si", 0.5, 0.5, 0.2175], ["Si", 0.6667, 0.8333, 0.2175], ["Si", 0.5, 1.0, 0.2175], ["Si", 0.6667, 0.3333, 0.2175], ["Si", 0.8333, 0.6667, 0.2175], ["Si", 0.8333, 0.1667, 0.2175], ["C", 0.1667, 0.6667, 0.2311], ["C", 0.3333, 0.0, 0.2311], ["C", 0.1667, 0.1667, 0.2311], ["C", 0.3333, 0.5, 0.2311], ["C", 0.5, 0.8333, 0.2311], ["C", 0.5, 0.3333, 0.2311], ["C", 0.6667, 0.6667, 0.2311], ["C", 0.8333, 0.0, 0.2311], ["C", 0.6667, 0.1667, 0.2311], ["C", 0.8333, 0.5, 0.2311], ["C", 0.0, 0.8333, 0.2311], ["C", 0.0, 0.3333, 0.2311], ["H", 0.1667, 0.6667, 0.2542], ["H", 0.3333, 0.0, 0.2542], ["H", 0.1667, 0.1667, 0.2542], ["H", 0.3333, 0.5, 0.2542], ["H", 0.5, 0.8333, 0.2542], ["H", 0.5, 0.3333, 0.2542], ["H", 0.6667, 0.6667, 0.2542], ["H", 0.8333, 0.0, 0.2542], ["H", 0.6667, 0.1667, 0.2542], ["H", 0.8333, 0.5, 0.2542], ["H", 0.0, 0.8333, 0.2542], ["H", 0.0, 0.3333, 0.2542], ["O", 0.8113, 0.1303, 0.6264], ["Dy", 0.7459, 0.9285, 0.7407], ["O", 0.2934, 0.937, 0.727], ["B", 0.6361, 0.3516, 0.6536], ["O", 0.6729, 0.9983, 0.9233], ["O", 0.1769, 0.3242, 0.9649], ["Dy", 0.2358, 0.5742, 0.7006], ["B", 0.8266, 0.232, 0.7856], ["O", 0.5036, 0.0969, 0.7683], ["B", 0.1572, 0.3023, 0.6572], ["Dy", 0.4913, 0.1529, 0.72], ["O", 0.8131, 0.6237, 0.9645], ["B", 0.668, 0.9985, 0.956], ["B", 0.51, 0.082, 0.6547], ["O", 0.3453, 0.6562, 0.965], ["O", 0.6687, 0.3617, 0.7348], ["O", 0.454, 0.6171, 0.6854], ["B", 0.3886, 0.5678, 0.9502], ["Dy", 0.9755, 0.7288, 0.8593], ["B", 0.4121, 0.8356, 0.8305], ["O", 0.4776, 0.7452, 0.7295], ["O", 0.1491, 0.6807, 0.7397], ["O", 0.297, 0.6781, 0.8804], ["B", 0.9663, 0.4843, 0.9351], ["O", 0.137, 0.2718, 0.7902], ["B", 0.5369, 0.7097, 0.7065], ["O", 0.4465, 0.2095, 0.9043], ["O", 0.7314, 0.0095, 0.6704], ["O", 0.6899, 0.8654, 0.6284], ["Dy", 0.2466, 0.7293, 0.9253], ["O", 0.6742, 0.7209, 0.7651], ["Dy", 0.9578, 0.6125, 0.6608], ["O", 0.206, 0.2678, 0.8941], ["B", 0.6366, 0.0193, 0.6888], ["O", 0.1709, 0.0151, 0.924], ["O", 0.8364, 0.6777, 0.6278], ["O", 0.9933, 0.5292, 0.7037], ["O", 0.2067, 0.7089, 0.6686], ["O", 0.1409, 0.9759, 0.8726], ["O", 0.7194, 0.9246, 0.8221], ["O", 0.9677, 0.0342, 0.8043], ["O", 0.694, 0.5052, 0.7753], ["O", 0.3291, 0.2406, 0.8115], ["O", 0.6841, 0.7765, 0.7037], ["O", 0.2842, 0.8174, 0.8416], ["Dy", 0.3213, 0.2201, 0.8604], ["B", 0.9487, 0.8769, 0.7046], ["B", 0.7566, 0.4811, 0.7491], ["O", 0.0309, 0.0158, 0.626], ["Dy", 0.6046, 0.2833, 0.7994], ["O", 0.0342, 0.9876, 0.9658], ["Dy", 0.6589, 0.6563, 0.6591], ["O", 0.012, 0.5102, 0.9639], ["B", 0.1626, 0.1091, 0.6387], ["O", 0.3992, 0.9542, 0.9092], ["O", 0.7968, 0.1312, 0.9651], ["O", 0.1468, 0.3823, 0.6778], ["O", 0.3508, 0.5362, 0.9227], ["O", 0.8569, 0.8207, 0.8331], ["O", 0.3271, 0.6959, 0.6265], ["O", 0.4984, 0.4618, 0.8663], ["B", 0.7711, 0.4898, 0.9528], ["B", 0.4286, 0.0836, 0.9083], ["O", 0.5915, 0.933, 0.7795], ["O", 0.1625, 0.3337, 0.6277], ["B", 0.2411, 0.7381, 0.6405], ["O", 0.1621, 0.177, 0.6637], ["O", 0.4272, 0.7188, 0.8234], ["O", 0.5084, 0.5154, 0.628], ["O", 0.6667, 0.8647, 0.9651], ["B", 0.1325, 0.9262, 0.9001], ["O", 0.5315, 0.9938, 0.965], ["Dy", 0.4387, 0.6671, 0.7758], ["O", 0.9966, 0.5044, 0.6267], ["Dy", 0.1735, 0.4367, 0.8808], ["O", 0.0843, 0.7791, 0.9031], ["O", 0.7464, 0.5659, 0.8575], ["O", 0.4703, 0.512, 0.9638], ["Dy", 0.3079, 0.2923, 0.9335], ["O", 0.0631, 0.4947, 0.9152], ["O", 0.5033, 0.9964, 0.678], ["B", 0.6493, 0.6042, 0.7812], ["O", 0.5522, 0.5703, 0.8033], ["O", 0.5366, 0.2155, 0.6659], ["O", 0.5004, 0.0339, 0.6277], ["O", 0.8942, 0.595, 0.7439], ["O", 0.3006, 0.1271, 0.9657], ["B", 0.6122, 0.4422, 0.8575], ["O", 0.2934, 0.1426, 0.6263], ["B", 0.4799, 0.9624, 0.7718], ["B", 0.2584, 0.8254, 0.7437], ["O", 0.7353, 0.1535, 0.8086], ["O", 0.6754, 0.3434, 0.6262], ["O", 0.3151, 0.4642, 0.745], ["O", 0.3585, 0.2608, 0.7304], ["O", 0.9565, 0.959, 0.725], ["O", 0.6616, 0.0542, 0.7169], ["O", 0.58, 0.3124, 0.8453], ["B", 0.3327, 0.3585, 0.7377], ["O", 0.8292, 0.3536, 0.7801], ["O", 0.5208, 0.974, 0.8259], ["O", 0.3481, 0.8351, 0.7679], ["O", 0.6987, 0.4721, 0.6698], ["O", 0.6713, 0.3619, 0.9654], ["B", 0.8521, 0.9301, 0.8196], ["O", 0.1733, 0.8572, 0.9635], ["O", 0.1762, 0.8103, 0.6268], ["O", 0.6672, 0.8241, 0.8863], ["O", 0.9373, 0.7931, 0.6842], ["O", 0.0776, 0.5942, 0.8541], ["O", 0.8968, 0.1634, 0.7716], ["B", 0.7453, 0.0032, 0.641], ["B", 0.0048, 0.5986, 0.7283], ["B", 0.0026, 0.1575, 0.7888], ["O", 0.8384, 0.478, 0.9282], ["B", 0.2309, 0.2857, 0.8134], ["O", 0.2108, 0.3387, 0.839], ["B", 0.1601, 0.9876, 0.9547], ["B", 0.6705, 0.9078, 0.9055], ["Dy", 0.6102, 0.6864, 0.8463], ["B", 0.2182, 0.6939, 0.8587], ["B", 0.6487, 0.9992, 0.8106]]}, "definitions": "The barrier for holes is the channel's valence edge less the insulator's, and that for electrons is the insulator's conduction edge less the channel's. By our own rule, the glass's valence edge passes over one filled level for every 20 anions, which in oxides usually puts it 0.2 to 0.7 eV under the highest, and with nitrogen can put it further. Its conduction edge passes over up to as many empty levels that are spread over fewer than ten atoms.", "run_times": ["r²SCAN and HSE06 on the channel's crystal in our DFT code (8 atoms): 8 s on 16 vCPUs (Intel Xeon).", "melt, quench and vibrations of the glass with PET-MAD, 6 runs (125 atoms): 1,876 to 4,051 s each on 4 vCPUs (AMD EPYC, Intel Xeon).", "r²SCAN relaxation of the glass in our DFT code, 6 runs (125 atoms): 214 to 1,326 s each on 16 vCPUs (AMD EPYC, Intel Xeon).", "levels of the glass in our DFT code, once with HSE06 and twice with dielectric-dependent PBE0, 6 runs (125 atoms): 291 to 507 s each on 16 vCPUs (AMD EPYC, Intel Xeon).", "melt and quench of the insulator on the channel with PET-MAD, 10 runs (290 atoms): 1,054 to 2,074 s each on 16 vCPUs (AMD EPYC, Intel Xeon).", "r²SCAN relaxation of the stack in our DFT code, 10 runs (386 atoms): 244 to 635 s each on 16 vCPUs (AMD EPYC, Intel Xeon)."]}